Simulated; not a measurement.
{"formula": "K3AlP2", "space_group": "P-1", "property": "point defect", "of": {"defect": "Si on P's site", "site": ["P", "2i", 0.4954, 0.828, 0.318]}, "method": {"name": "HSE06 supercell at one k-point, with the atoms held where r²SCAN+rVV10 left them after a search in PBEsol, and corrected for its size", "program": "VASP 6.6.1, with our DFT code for the band gap and the permittivities, and pydefect 0.10.1 for the correction", "known_error": "Only two deep acceptors' levels were checked, which were 0.06 and 0.13 eV deeper than measured; it binds localised holes less deeply than our study in r²SCAN, by up to 2 eV in the widest gaps."}, "notes": ["Charges from +1 to −1 were calculated, in a supercell of 96 atoms whose images lie 12.3 Å apart. There, at one mean-value k-point, away from Γ, VASP relaxed twelve defect structures with PBEsol, and then, with r²SCAN+rVV10, the best at each charge that the defect held. A relaxation stops, often at its first step in the second functional, once it is predicted to gain under 4 meV more in the first or 8 meV in the second, and that gain is counted. One that runs out of steps may have up to 50 meV left. The size correction (after Kumagai and Oba) uses a static permittivity of 8.7 to 13.0 by axis. Of three sites it is on the one that is lowest at a charge of −1, by 0.65 and 0.70 eV in PBEsol. Its other charges were started only there, and on another site its levels may differ. Of the eight sites that P has, only three were calculated.", "Only the nearest neighbours are listed, so longer bonds may be left out."], "caution": "The crystal's structure or ground state is in some doubt; see the notes after the results.", "structure": {"cell": {"a": 8.789, "b": 11.744, "c": 15.141, "alpha": 72.58, "beta": 73.25, "gamma": 71.86}, "sites": [["K", "2i", 0.0134, 0.3792, 0.0851], ["K", "2i", 0.0092, 0.425, 0.6597], ["K", "2i", 0.0367, 0.0813, 0.2432], ["K", "2i", 0.1552, 0.0842, 0.807], ["K", "2i", 0.1785, 0.9197, 0.4719], ["K", "2i", 0.2809, 0.2485, 0.8818], ["K", "2i", 0.31, 0.7624, 0.1821], ["K", "2i", 0.3222, 0.398, 0.194], ["K", "2i", 0.326, 0.6217, 0.482], ["K", "2i", 0.3371, 0.573, 0.7448], ["K", "2i", 0.4642, 0.9004, 0.6504], ["K", "2i", 0.4796, 0.1075, 0.0874], ["Al", "2i", 0.0927, 0.8574, 0.9912], ["Al", "2i", 0.1399, 0.2669, 0.4462], ["Al", "2i", 0.3434, 0.6114, 0.9904], ["Al", "2i", 0.3491, 0.2213, 0.5748], ["P", "2i", 0.0126, 0.7072, 0.6568], ["P", "2i", 0.0911, 0.6615, 0.1056], ["P", "2i", 0.1363, 0.1286, 0.5918], ["P", "2i", 0.1722, 0.0128, 0.0377], ["P", "2i", 0.2805, 0.7803, 0.8576], ["P", "2i", 0.3422, 0.3688, 0.4307], ["P", "2i", 0.406, 0.4092, 0.9604], ["P", "2i", 0.4954, 0.828, 0.318]], "relaxed_in": "r²SCAN+rVV10", "starting_structure": "a measured one from the Crystallography Open Database"}, "values": {"host_band_gap_eV": 1.41, "stable_charges": [0, -1], "further_charges_may_be_stable": true, "transition_levels": [{"charges": "0/-1", "above_valence_band_eV": 0.76, "below_conduction_band_eV": 0.65}]}, "ground_state": {"method": "r²SCAN+rVV10", "program": "our DFT code", "energy_above_hull_meV_per_atom": 0, "magnetic_order": "none"}, "notes_on_the_results": {"notes": ["VASP then ran HSE06 on three of the defect's structures and on the perfect cell, with the atoms held. Those are the states that were stable in r²SCAN or might become so, and the hybrid hasn't tested any other charge. The valence-band top is the perfect cell's highest level, moved by r²SCAN's step from its k-point to the true top, and the gap of 1.4 eV is HSE06's by our DFT code.", "As the Fermi level rises through the gap, the defect's charge goes from 0 to −1. (0/−1) lies 0.76 eV above the valence-band top and 0.65 eV below the conduction-band bottom. No positive state was found to be stable in the gap (but no starting structure put a second hole into the first one's distortion).", "Counting from the valence-band top, the study from r²SCAN+rVV10's energies, in the same gap, has (0/−1) at 0.81 eV. That study's energy at a charge of 0 isn't plain r²SCAN's, whose self-interaction tends to spread a carrier. The trapped hole's energy is taken from its orbital, as calculated in the same structure without that carrier.", "At a charge of −1, it has 1 Al at 2.35 Å and 4 K at 3.25 to 3.35 Å, where P had 1 Al at 2.25 Å and 4 K at 3.20 to 3.34 Å. At a charge of 0, with one unpaired electron and 55% of the atoms' spin on one Si, it has 1 Al at 2.37 Å and 3 K at 3.31 to 3.38 Å, where P had 1 Al at 2.25 Å and 3 K at 3.20 to 3.34 Å.", "With self-interaction taken out, the study in r²SCAN traps a hole 0.81 eV from the valence-band top, at a charge of 0. Methods can differ by half an eV or more on such a carrier, even on one structure.", "The remaining notes are on the crystal's structure and ground state.", "An estimate puts this formula's other structure higher. It rests on a stored DFT result in our DFT code's r²SCAN, shifted by a fit to the scale of our DFT code's r²SCAN+rVV10. Only the shift depends on a structure that a learned potential relaxed.", "At its size, the gap in r²SCAN+rVV10 is typically 20 to 40% too narrow, by our tests, and can be under half the real one."]}, "run_times": {"this_property": ["Our DFT code, r²SCAN single point, 2 runs (48 atoms): 13 s (8 k-points) and 27 s (32 k-points) on 16 vCPUs (AMD EPYC).", "Our DFT code, r²SCAN single point with band energies, 3 runs (48 atoms): from 16 s (8 k-points, bands at 7 k-points) to 35 s (8 k-points, bands at 40 k-points) on 16 vCPUs, summing to 72 s.", "Our DFT code, HSE06 single point (48 atoms, 4 k-points): 3.8 min on 32 vCPUs (Intel Xeon).", "Our DFT code, r²SCAN DFPT Γ-point phonons, permittivity and Born charges with their ground state (48 atoms, 18 k-points, further k-points of its own for the field's response): 13 min on 16 vCPUs (Intel Xeon).", "pydefect, finite-size charge corrections, 18 runs: 2 to 3 s each on 4 vCPUs, summing to 41 s.", "Its runs, timed or not, include those on the perfect crystal, and the semilocal search for the defect's structures."]}}